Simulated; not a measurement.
{"formula": "Nb2O2(Se2O5)(SeO3)2", "space_group": "Pc", "property": "point defect", "of": {"defect": "Ti on Nb's site", "site": ["Nb", "2a", 0.3496, 0.4932, 0.8893]}, "method": {"name": "HSE06 supercell at one k-point, with the atoms held where r²SCAN left them after a search in PBEsol, and corrected for its size", "program": "VASP 6.6.1, with our DFT code for the band gap and the permittivities, and pydefect 0.10.1 for the correction"}, "notes": ["VASP then ran HSE06 on four of the defect's structures and on the perfect cell, with the atoms held. Those are the states that were stable in r²SCAN or might become so, with any other spin that lay lowest in PBEsol but that neither of the two could hold, and the hybrid hasn't tested any other charge. The valence-band top is the perfect cell's highest level, moved by r²SCAN's step from its k-point to the true top, and the gap of 3.7 eV is HSE06's by our DFT code.", "Each charge's spin was chosen at a k-point that splits degenerate levels, and in PBEsol unless another came close there, so a higher one may be the true one. Only the nearest neighbours are listed, so longer bonds may be left out.", "In such a compound of Nb, HSE06's gap may be too wide as well as too narrow, and the levels' depths err with it.", "The remaining notes are on the crystal's structure and ground state.", "The gap in r²SCAN is typically 20 to 30% too narrow, by our tests."], "caution": "Some of these results are doubtful; see the notes after them.", "values": {"host_band_gap_eV": 3.71, "stable_charges": null, "transition_levels": [{"charges": "+2/-1", "above_valence_band_eV": null, "below_conduction_band_eV": null}]}, "structure": {"cell": {"a": 11.461, "b": 6.724, "c": 7.59, "beta": 108.95}, "sites": [["Nb", "2a", 0, 0.0043, 0], ["Nb", "2a", 0.3496, 0.4932, 0.8893], ["Se", "2a", 0.0126, 0.4442, 0.7393], ["Se", "2a", 0.336, 0.0567, 0.1524], ["Se", "2a", 0.6613, 0.4824, 0.4333], ["Se", "2a", 0.6739, 0.0709, 0.7794], ["O", "2a", 0.0034, 0.0781, 0.2282], ["O", "2a", 0.011, 0.2871, 0.5592], ["O", "2a", 0.168, 0.4784, 0.8323], ["O", "2a", 0.1828, 0.0144, 0.0538], ["O", "2a", 0.3327, 0.2156, 0.3279], ["O", "2a", 0.3552, 0.4212, 0.6647], ["O", "2a", 0.3595, 0.2133, 0.9899], ["O", "2a", 0.5305, 0.4727, 0.5034], ["O", "2a", 0.5879, 0.0995, 0.3288], ["O", "2a", 0.6775, 0.246, 0.964], ["O", "2a", 0.7669, 0.4157, 0.626], ["O", "2a", 0.8205, 0.0212, 0.3891], ["O", "2a", 0.9921, 0.287, 0.9028]], "relaxed_in": "r²SCAN", "starting_structure": "a calculated one from the Materials Project"}, "ground_state": {"method": "r²SCAN", "program": "our DFT code", "energy_above_hull_meV_per_atom": 0, "magnetic_order": "none"}, "notes_on_the_results": {"notes": ["Charges from +3 to −1 were calculated, in a supercell of 76 atoms whose images lie 10.1 Å apart. There, at one mean-value k-point, away from Γ, VASP relaxed 22 defect structures with PBEsol, and then, with r²SCAN, the best at each charge that the defect held. A relaxation stops, often at its first step in the second functional, once it is predicted to gain under 4 meV more in the first or 8 meV in the second, and that gain is counted. One that runs out of steps may have up to 50 meV left. The size correction (after Kumagai and Oba) uses a static permittivity of 12.0 to 19.3 by axis. Of two sites it is on the one that is lowest at a charge of −1, by 0.07 eV in PBEsol. Its other charges were started only there, and on another site its levels may differ.", "The study in r²SCAN has these doubts. The closed shell at a charge of +1 came out unstable beside a stable open one, from whose structure it wasn't started. So a lower form or spin of it may have been missed, and its energy and levels aren't settled. A charge of 0 may be stable too, since there is only a bound on its energy. The hybrid ran only on its structures, so a level beside a charge of +1 isn't settled here either.", "As the Fermi level rises through the gap, the defect's charge seems to go from +2 to −1. (+2/−1) isn't settled: at a charge of 0, the search for a trapped hole found only one that has at most a quarter of its orbital on any one atom, and whose depth this method can't give. Such a carrier can still be a small polaron that one atom shares with its neighbours. By r²SCAN or r²SCAN+rVV10, with the self-interaction taken out, most that we examined had over two thirds of their orbital on seven atoms. Whatever that state's energy, the charges +1 and −1 cross 0.59 eV above the valence-band top and 3.12 eV below the conduction-band bottom, so the acceptor level is at least that deep. The charge of +2 may not be stable at all, since the state at a charge of 0 may lie lower.", "Counting from the valence-band top, the study from r²SCAN's energies, in the same gap, has (+2/−1) unsettled at 0.70 eV. Not all of that study's levels are settled.", "At a charge of −1, it has 6 O at 1.76 to 2.14 Å, where Nb had 6 O at 1.79 to 2.15 Å. At a charge of +2, with one unpaired electron and 92% of the atoms' spin on two O, it has 6 O at 1.81 to 2.13 Å, where Nb had 6 O at 1.79 to 2.15 Å, and lies 0.5 Å off the site, and one O atom has moved 1.5 Å off its site, and two O have formed a bond of 1.35 Å.", "At a charge of +2, HSE06 leaves a force of 1.5 eV/Å, net of any in the perfect cell, on an atom, so that state might gain up to some tenths of an eV by relaxing.", "Where Ti has a partly filled d or f shell, its levels are less sure, since its structures and spins come from semilocal functionals, and a hybrid too can misplace such a shell. At a charge of +3 a state with two unpaired electrons lay lowest in PBEsol, but had some of its charge in a band. So the one that was kept, with no unpaired electrons, may be an excited state, and that charge more stable than it seems.", "These further numbers aren't settled. A state at a charge of +3 isn't counted, since a carrier is held only weakly or loosely, and a distortion that wasn't calculated might trap it. If it is counted, then by HSE06's own states, at +3, +2, +1 and −1, (+3/+2) lies 0.04 eV above the valence-band top, and (+2/−1) lies 0.76 eV above the valence-band top. The energy of a hole in a wide orbital depends on the cell. At its one k-point, the perfect crystal's highest filled level lies 0.04 eV below the valence-band top, and the hole gains up to 0.12 eV by exchange with itself."], "on_the_method": {"known_error": "Only two deep acceptors' levels were checked, which were 0.06 and 0.13 eV deeper than measured."}}, "run_times": {"this_property": ["Our DFT code, r²SCAN single point (38 atoms, 18 k-points): 18 s on 4 vCPUs (AMD EPYC).", "Our DFT code, HSE06 single point with band energies (38 atoms, 18 k-points, bands at 1 k-point): 8.9 min on 16 vCPUs (Intel Xeon).", "Our DFT code, r²SCAN single point with band energies (38 atoms, 36 k-points, bands at 4 k-points): 10 s on 16 vCPUs (AMD EPYC).", "Our DFT code, r²SCAN DFPT Γ-point phonons, permittivity and Born charges with their ground state (38 atoms, 24 k-points, further k-points of its own for the field's response): 11 s on one H100 GPU.", "pydefect, finite-size charge corrections, 35 runs: 1 to 6 s each on 4 vCPUs, summing to 1.7 min.", "Its runs, timed or not, include those on the perfect crystal, and the semilocal search for the defect's structures."]}}